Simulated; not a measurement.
{"formula": "La2Pd6SbP", "space_group": "Pmmn", "property": "electric field gradients and quadrupole couplings", "method": {"name": "r²SCAN", "program": "dft", "known_error": "In our tests on 74 crystals, 83 quadrupole couplings of various elements lay typically 10% from the measured ones, and within 25% four times in five, though small ones can be far off."}, "notes": ["The gradients are for atoms at rest. Vzz is the tensor's principal value of largest size. A coupling is the size of eQVzz/h, for the isotope's tabulated quadrupole moment Q (Stone, IAEA, INDC(NDS)-0833, 2021). A site's number counts its element's sites in the structure's order.", "Spin–orbit coupling is left out, which can move the gradients at and beside Sb. In our tests it moved some heavy elements' by next to nothing, and Bi's in Bi₂Se₃ by over half."], "caution": "Some of these results are doubtful; see the notes after them.", "structure": {"origin_choice": 2, "cell": {"a": 5.553, "b": 8.896, "c": 8.375}, "sites": [["La", "4e", 0.25, 0.5011, 0.2375], ["Pd", "4e", 0.25, 0.5029, 0.6121], ["Pd", "4f", 0.0017, 0.25, 0.5006], ["Pd", "4f", 0.5073, 0.25, 0.0436], ["Sb", "2a", 0.25, 0.25, 0.7842], ["P", "2b", 0.25, 0.75, 0.7287]], "relaxed_in": "r²SCAN", "starting_structure": "a calculated one from the Alexandria database"}, "values": {"sites": {"La": {"Vzz_1e21_V_per_m2": 3.98, "asymmetry": 0.03, "isotope": "139La", "quadrupole_coupling_size_MHz": 19.8, "highest_NQR_line_MHz": 4.25}, "Pd1": {"Vzz_1e21_V_per_m2": null}, "Pd2": {"Vzz_1e21_V_per_m2": null}, "Pd3": {"Vzz_1e21_V_per_m2": null}, "Sb": {"Vzz_1e21_V_per_m2": -6.32, "asymmetry": 0.98, "isotope": "121Sb", "quadrupole_coupling_size_MHz": 83.0, "highest_NQR_line_MHz": 22.0}, "P": {"Vzz_1e21_V_per_m2": 0.86, "asymmetry": 0.97}}}, "ground_state": {"method": "r²SCAN", "program": "dft", "energy_above_hull_meV_per_atom": 68, "magnetic_order": "none"}, "notes_on_the_results": {"notes": ["In 10²¹ V/m², Vzz comes out as −10.3 (asymmetry 0.08) at Pd1, +8.73 (asymmetry 0.10) at Pd2 and +12.1 (asymmetry 0.75) at Pd3. That isn't given as a value, since it's what is left of large parts that cancel, on which our codes have disagreed.", "By Löwdin's projections, Sb's p orbital along the axis of Vzz holds 1.28 electrons, and the two across it 1.22 each on average. These counts move charge from anions to cations, so they compare only between sites with like neighbours, and to about 0.03 electron. In our tests an imbalance of under 0.2 electron followed the gradient poorly.", "At La and P, a coarser mesh of k-points may change the gradient by up to a quarter, or by 0.04 × 10²¹ V/m² where it is small.", "Where the asymmetry is near 1, Vzz's sign and axis say little."]}, "run_times": {"this_property": ["r²SCAN single point with electric field gradients, 2 runs (20 atoms): 32 s (224 k-points) and 67 s (480 k-points) on 16 vCPUs (Intel Xeon).", "r²SCAN single point (20 atoms, 224 k-points): 50 s on 16 vCPUs (Intel Xeon).", "Together these used 40 vCPU-minutes."]}}